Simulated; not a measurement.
{"formula": "FeSi2", "space_group": "Cmce", "property": "Seebeck coefficient against doping and temperature", "of": {"carriers": "electrons"}, "method": {"name": "Boltzmann equation at a constant relaxation time, on r²SCAN's bands with spin–orbit coupling", "program": "The DFT code and BoltzTraP2 26.3.1", "known_error": "In our tests on 18 doped crystals with gaps under 1 eV in r²SCAN, it missed 76 measured coefficients by 24 μV/K in the median, and nine in ten by under 100."}, "notes": ["BoltzTraP2 interpolated the bands from 175 k-points that symmetry leaves distinct, and misses further points near the edges by about 2 meV.", "In an intermetallic compound of a transition metal, HSE06 can make the gap far too wide.", "Each mass is that of one parabolic band with as many electrons and the same conductivity or Seebeck coefficient. Those are of the electrons alone, and count the undoped crystal's own among them.", "The values without an axis are for grains of all orientations side by side.", "While one sign of carrier conducts, the coefficient depends on how the relaxation time changes with energy, and not on its length. The second set of values has scattering in proportion to the density of states, which in doped crystals missed measurements by more, nearly always falling short, and sometimes had the wrong sign.", "Doping only moves the Fermi level in the static crystal's bands, which is crude at 10²¹ per cm³. Phonon drag and polarons are left out, and whether the crystal can be so doped or so heated isn't calculated.", "The remaining notes are on the crystal's structure and ground state.", "In an intermetallic compound, boride, carbide or silicide of a transition metal, the gap in r²SCAN can be too wide as well as too narrow."], "caution": "Some of these results are doubtful; see the notes after them.", "values": {"net_doping_per_cm3": [1e+18, 1e+19, 1e+20, 1e+21], "seebeck_coefficient_microvolt_per_K": {"300 K": [-749, -551, -353, -161], "600 K": [-808, -620, -422, -225], "900 K": [116, -525, -455, -259]}, "seebeck_coefficient_with_scattering_by_density_of_states_microvolt_per_K": {"300 K": [-719, -521, -322, -127], "600 K": [-448, -583, -389, -194], "900 K": [494, 252, -402, -236]}, "seebeck_coefficient_by_axis_microvolt_per_K": {"a": {"300 K": [-760, -562, -362, -160], "600 K": [-799, -618, -420, -223], "900 K": [279, -457, -464, -270]}, "b": {"300 K": [-755, -557, -359, -167], "600 K": [-809, -618, -420, -222], "900 K": [55, -537, -447, -249]}, "c": {"300 K": [-734, -536, -339, -151], "600 K": [-812, -623, -425, -232], "900 K": [51, -551, -463, -268]}}, "conductivity_over_relaxation_time_1e18_per_ohm_m_s": {"300 K": [0.0072, 0.072, 0.72, 7.1], "600 K": [0.0064, 0.063, 0.63, 6.1], "900 K": [0.036, 0.062, 0.54, 5.3]}, "conductivity_over_relaxation_time_by_axis_1e18_per_ohm_m_s": {"a": {"300 K": [0.0041, 0.041, 0.41, 4.3], "600 K": [0.0037, 0.036, 0.36, 3.5], "900 K": [0.03, 0.038, 0.32, 3.1]}, "b": {"300 K": [0.011, 0.11, 1.1, 11], "600 K": [0.0096, 0.095, 0.95, 9.3], "900 K": [0.047, 0.09, 0.8, 7.7]}, "c": {"300 K": [0.007, 0.07, 0.69, 6.4], "600 K": [0.0059, 0.059, 0.58, 5.6], "900 K": [0.03, 0.058, 0.52, 5.0]}}, "undoped_seebeck_coefficient_microvolt_per_K": {"600 K": 532, "900 K": 254}, "undoped_seebeck_coefficient_with_scattering_by_density_of_states_microvolt_per_K": {"600 K": 736, "900 K": 486}, "undoped_seebeck_coefficient_by_axis_microvolt_per_K": {"a": {"600 K": 678, "900 K": 385}, "b": {"600 K": 455, "900 K": 202}, "c": {"600 K": 479, "900 K": 198}}, "undoped_conductivity_over_relaxation_time_1e18_per_ohm_m_s": {"600 K": 0.0011, "900 K": 0.039}, "undoped_conductivity_over_relaxation_time_by_axis_1e18_per_ohm_m_s": {"a": {"600 K": 0.0011, "900 K": 0.034}, "b": {"600 K": 0.0014, "900 K": 0.05}, "c": {"600 K": 0.00095, "900 K": 0.032}}, "undoped_carriers_of_each_sign_per_cm3": {"600 K": 3.4e+16, "900 K": 2e+18}, "fermi_level_above_the_conduction_band_bottom_eV": {"300 K": [-0.17, -0.11, -0.05, 0.03], "600 K": [-0.38, -0.27, -0.15, -0.02], "900 K": [-0.55, -0.44, -0.26, -0.07]}, "conductivity_mass_in_electron_masses": {"300 K": [3.9, 3.9, 3.9, 4.0], "600 K": [4.4, 4.4, 4.5, 4.6], "900 K": [5.2, 5.2, 5.2, 5.4]}, "seebeck_mass_in_electron_masses": {"300 K": [7.3, 7.3, 7.2, 6.7], "600 K": [6.2, 6.2, 6.2, 6.0], "900 K": [5.4, 5.4, 5.4, 5.3]}, "highest_power_factor_over_relaxation_time_1e10_W_per_m_K2_s": {"300 K": 18, "600 K": 31, "900 K": 35}, "doping_at_that_power_factor_per_cm3": {"300 K": 1e+21, "600 K": 1e+21, "900 K": 1e+21}, "seebeck_coefficient_at_that_power_factor_microvolt_per_K": {"300 K": -161, "600 K": -225, "900 K": -259}, "gap_of_these_bands_eV": 0.95}, "structure": {"cell": {"a": 9.815, "b": 7.704, "c": 7.755}, "sites": [["Fe", "8d", 0.2168, 0, 0], ["Fe", "8f", 0, 0.1932, 0.1878], ["Si", "16g", 0.1267, 0.0444, 0.727], ["Si", "16g", 0.1282, 0.2265, 0.4506]], "relaxed_in": "r²SCAN", "starting_structure": "a measured one from the Crystallography Open Database"}, "ground_state": {"method": "r²SCAN", "program": "dft", "energy_above_hull_meV_per_atom": 0, "magnetic_order": "none"}, "notes_on_the_results": {"notes": ["The undoped crystal's own electrons and holes change the coefficient by 10 μV/K or more up to 10¹⁸ per cm³ at 600 K and up to 10¹⁹ at 900 K, and the second set's often at heavier doping and lower temperature too. Those values, of which some even have their sign reversed, hang on the gap, and on giving electrons and holes the same relaxation time. HSE06 gives these bands a gap of 1.60 eV.", "The bands have a gap of 0.95 eV, against a gap of 0.95 eV without spin–orbit coupling.", "Within 0.3 eV of their bottom, the conduction bands have minima at a point near k = (0.27, 0, 0.35) (2 valleys), at the zone-boundary point k = (1, 0, 0) (one valley, 0.07 eV higher), at a point near k = (0.03, 0.37, 0) (2 valleys, 0.12 eV higher), at a point near k = (0.6, 0, 0) (2 valleys, 0.22 eV higher) and further off at other points. Here k is in the reciprocal axes of the conventional cell. Valleys with a barrier of under 15 meV between them count as one.", "The undoped values hang on the gap, and the coefficient above all on the assumption that electrons and holes have the same relaxation time. At 600 K they hold only for a perfect crystal, since a real one's defects can outnumber so few carriers. At 600 K the coefficient can be tens of μV/K off, since the sums count no state over 18 kT from the Fermi level. At 300 K the gap is too wide for the sums to give them.", "The highest power factor is sought among the dopings of 10¹⁷ to 10²¹ per cm³ that give the coefficient the carriers' own sign, and leave the Fermi level within 0.5 eV of the gap. At 300, 600 and 900 K it is still rising at one of those limits."]}, "run_times": {"this_property": ["r²SCAN+SOC single point with band energies, 3 runs (24 atoms, 60 k-points): from 37 s (bands at 32 k-points) to 91 s (bands at 131 k-points) on 16 vCPUs (AMD EPYC), summing to 2.9 min.", "BoltzTraP2, band interpolation and Boltzmann transport (24 atoms, 24 bands, 175 irreducible k-points): 9 s on 4 vCPUs (AMD EPYC).", "BoltzTraP2, band interpolation and search for valleys (24 atoms, 24 bands, 175 irreducible k-points): 4 s on 4 vCPUs (AMD EPYC).", "Together these used 47 vCPU-minutes."]}}